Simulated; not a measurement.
{"material": "amorphous Si₅₈H₃₇O₅ at 1.886 g/cm³", "family": "covalent amorphous films", "design": {"base": "Si", "second": "O", "second_percent": 5, "third": "H", "third_percent": 37, "fourth": null, "fourth_percent": 0, "packing": 88}, "nominal_atomic_percent": {"H": 37.0, "O": 5.0, "Si": 58.0}, "method": "One cell of this glass, which learned potentials quenched from the melt and DFT then relaxed. One cell's values scatter about the glass's. Springs hindered gas molecules from forming while it was hot, and O from bonding to C or H. The density is an input. So fast a quench leaves far more dangling bonds than a real film has, and the composition may really crystallise or unmix. VASP then calculated the cells in r²SCAN+rVV10 at one k-point, without spin. A cell counts as relaxed if no force is over 0.15 eV/Å. A learned potential proposes how the ions follow a strain or a field, and directions in which it slides are pinned. That can leave one cell's modulus a fifth too high. The moduli are Voigt's averages, an upper bound. Neighbours are counted within 0.4 Å of the sum of their covalent radii but not across four-membered rings, and their means are over the atoms other than hydrogen. The mean bond length averages each kind of bond's median, and leaves out bonds to hydrogen. The formation energy is from the elements' crystals and molecules, whose runs had their own cutoff and k-meshes, with no correction. The electrons' responses are plain r²SCAN's. The spectrum is of independent electrons on a finer mesh, with the empty bands raised by HSE06's shift. The index is at 633 nm, from ε∞ in a finite field, with that spectrum's dispersion. A defect's absorption can pull a cell's index below √ε∞.", "check_against_measurements": {"summary": "Against measurements on deposited films, at their measured densities, this method's mean error, and its root-mean-square error in a change, were: Young's modulus 15% high and 31% (9 cases, and 4 with no value); index 31% high and 76% (10 cases, and 7 with no value); dielectric constant κ 4% low and 23% (13 cases, and 1 with no value). Over amorphous materials of all sorts, they were 1% high and 2% for 50 bond lengths, and 1% high and 13% for 53 coordination numbers. The index did no better than predicting no change. No formation energy or thermal conductivity was compared.", "properties": {"Young's modulus": {"bar": "missed, with an error in a change of 31%, against a bar of 22% and 143% for predicting no change", "least_change_taken_as_resolved": "37%"}, "dielectric constant κ": {"bar": "missed, with an error in a change of 23%, against a bar of 15% and 40% for predicting no change", "least_change_taken_as_resolved": "27%"}, "mean bond length": {"bar": "missed, with an error in a change of 2.7% among films, against a bar of 2% and 22% for predicting no change", "least_change_taken_as_resolved": "4%"}, "mean coordination number": {"bar": "missed, with an error in a change of 13% (15% among films), against a bar of 10% and 69% for predicting no change", "least_change_taken_as_resolved": "17%"}}, "failed": {"refractive index": "an error in a change of 76%, against a bar of 3.5% and 18% for predicting no change"}}, "atoms_in_the_cell": {"H": 50, "O": 6, "Si": 78}, "density_g_per_cm3": 1.886, "youngs_modulus_gpa": 49.94, "mean_coordination": 3.845, "mean_bond_length_angstrom": 2.276, "formation_energy_ev_per_atom": -0.025, "pressure_gpa": 1.946, "bulk_modulus_gpa": 38.009, "shear_modulus_gpa": 19.492, "hse06_gap_between_levels_at_gamma_ev": 0.664, "failures": ["It gave no response to a field. Its gap in r²SCAN is under 0.25 eV, which is too narrow for a finite field."], "structure_from_the_learned_potential": {"cubic_cell_side_angstrom": 12.719, "positions_angstrom": {"H": [[12.717, 9.982, 1.093], [0.847, 3.833, 0.199], [9.296, 11.869, 8.133], [0.327, 12.024, 1.157], [10.031, 6.589, 12.69], [11.071, 2.984, 1.029], [0.359, 1.003, 12.62], [6.904, 2.654, 11.65], [5.181, 2.272, 4.16], [6.379, 12.286, 12.183], [4.636, 10.533, 3.76], [6.238, 5.076, 6.768], [5.724, 0.14, 4.879], [9.394, 9.913, 11.646], [11.509, 6.105, 8.752], [8.63, 8.557, 10.21], [3.368, 6.872, 10.707], [7.757, 10.788, 9.6], [7.276, 2.523, 1.127], [4.068, 3.494, 0.187], [8.426, 0.156, 11.103], [5.918, 7.165, 0.056], [6.997, 1.522, 9.607], [11.153, 0.574, 0.969], [7.044, 4.717, 0.22], [9.251, 4.5, 1.47], [4.079, 6.108, 8.584], [11.842, 8.525, 12.204], [1.554, 8.089, 10.637], [0.581, 10.856, 11.652], [7.802, 7.067, 0.992], [5.577, 11.101, 10.127], [4.812, 11.292, 1.1], [4.199, 1.234, 12.644], [0.799, 2.249, 1.992], [6.936, 7.915, 8.54], [12.335, 12.007, 3.252], [12.199, 2.791, 11.298], [10.408, 10.028, 9.673], [10.454, 12.167, 10.729], [3.236, 9.002, 1.993], [7.506, 11.952, 3.862], [12.06, 5.324, 12.455], [10.122, 2.758, 10.835], [5.132, 2.074, 10.639], [5.411, 5.874, 1.415], [6.925, 8.0, 10.936], [1.425, 6.598, 0.53], [4.821, 0.569, 2.598], [1.73, 4.896, 10.64]], "O": [[5.741, 8.752, 2.091], [1.639, 11.142, 3.118], [2.533, 0.384, 1.581], [2.414, 10.728, 0.552], [7.121, 9.421, 12.671], [4.46, 9.111, 12.571]], "Si": [[11.017, 4.879, 4.058], [2.351, 0.423, 8.204], [2.129, 1.732, 10.143], [1.113, 0.719, 6.218], [2.592, 11.068, 9.22], [7.385, 4.047, 11.667], [9.808, 8.716, 9.348], [2.912, 3.523, 5.822], [12.49, 2.441, 6.936], [6.639, 2.314, 4.458], [4.894, 3.284, 7.078], [1.227, 8.291, 7.514], [0.407, 5.156, 3.045], [0.45, 10.791, 10.171], [10.198, 1.347, 3.86], [9.559, 4.134, 10.826], [10.994, 0.89, 7.91], [4.492, 1.027, 7.681], [7.84, 12.43, 12.39], [3.773, 6.6, 3.95], [4.415, 0.09, 5.585], [10.857, 8.718, 5.546], [1.795, 9.997, 4.314], [5.855, 8.558, 0.485], [10.794, 2.991, 5.409], [11.968, 8.717, 0.956], [5.003, 5.112, 2.617], [3.97, 10.671, 0.042], [7.975, 0.787, 3.455], [9.068, 5.163, 2.79], [8.497, 7.359, 2.28], [0.452, 8.498, 9.719], [0.119, 1.462, 11.241], [11.218, 12.044, 4.205], [7.033, 4.512, 3.779], [1.679, 11.728, 1.609], [7.052, 5.801, 5.74], [7.854, 11.523, 8.313], [4.485, 4.502, 8.963], [10.453, 1.742, 1.557], [8.775, 4.531, 8.621], [0.148, 9.796, 6.069], [2.449, 8.207, 2.944], [10.863, 5.815, 11.735], [1.284, 3.597, 1.594], [1.986, 5.417, 4.799], [11.647, 12.63, 9.972], [6.655, 4.968, 9.699], [6.643, 0.752, 8.383], [9.125, 8.551, 7.159], [3.53, 1.305, 2.504], [5.551, 7.485, 5.161], [12.041, 11.992, 6.36], [7.295, 10.0, 6.679], [0.657, 6.202, 6.583], [5.06, 9.249, 6.57], [11.372, 7.085, 9.87], [7.725, 10.36, 4.418], [4.295, 11.606, 10.695], [4.119, 1.139, 11.174], [9.962, 10.116, 3.902], [1.285, 4.125, 7.522], [3.643, 3.464, 1.617], [2.752, 1.457, 4.718], [9.864, 9.179, 1.804], [6.421, 7.273, 9.773], [4.142, 7.417, 9.567], [2.302, 3.971, 9.619], [11.127, 6.407, 5.764], [9.31, 2.681, 7.223], [7.057, 2.309, 6.711], [0.762, 7.103, 1.774], [6.726, 8.486, 3.389], [8.179, 1.348, 1.226], [3.337, 9.062, 8.161], [3.928, 10.608, 5.081], [8.561, 10.228, 0.11], [9.059, 6.209, 6.947]]}}, "structure_relaxed_by_dft": {"cubic_cell_side_angstrom": 12.719, "positions_angstrom": {"H": [[12.634, 10.055, 1.154], [0.878, 3.739, 0.189], [9.31, 11.76, 8.099], [0.324, 12.072, 1.158], [10.055, 6.631, 12.712], [11.261, 3.041, 1.014], [0.428, 1.003, 12.558], [6.799, 2.649, 11.62], [5.202, 2.305, 4.128], [6.317, 12.41, 12.389], [4.546, 10.508, 3.717], [6.317, 5.102, 6.893], [5.798, 0.146, 4.799], [9.312, 9.936, 11.69], [11.645, 5.971, 8.832], [8.693, 8.243, 10.325], [3.343, 6.753, 10.624], [7.732, 10.744, 9.571], [7.668, 2.713, 0.92], [4.073, 3.565, 0.183], [8.257, 0.036, 11.041], [5.904, 7.147, 12.709], [7.099, 1.536, 9.526], [11.416, 0.62, 1.02], [6.933, 4.717, 0.231], [9.247, 4.444, 1.497], [4.042, 6.076, 8.416], [11.812, 8.552, 12.254], [1.642, 8.185, 10.62], [0.563, 10.885, 11.657], [7.798, 6.983, 0.941], [5.576, 11.052, 10.196], [4.799, 11.243, 1.147], [4.179, 1.312, 12.609], [0.839, 2.262, 2.09], [6.877, 7.839, 8.419], [12.171, 11.805, 3.22], [12.221, 2.792, 11.231], [10.398, 9.866, 9.89], [10.411, 12.186, 10.717], [3.229, 9.078, 2.082], [7.644, 12.234, 3.71], [12.017, 5.22, 12.615], [10.119, 2.766, 10.887], [5.147, 1.997, 10.54], [5.351, 5.937, 1.404], [6.814, 8.145, 10.82], [1.414, 6.706, 0.533], [4.87, 0.59, 2.528], [1.775, 4.81, 10.722]], "O": [[5.701, 8.647, 2.116], [1.594, 11.194, 3.15], [2.548, 0.405, 1.586], [2.386, 10.735, 0.587], [7.045, 9.423, 12.7], [4.399, 9.072, 12.609]], "Si": [[11.021, 4.919, 4.05], [2.4, 0.359, 8.153], [2.138, 1.688, 10.074], [1.16, 0.712, 6.158], [2.583, 11.022, 9.241], [7.323, 4.03, 11.696], [9.846, 8.56, 9.456], [2.907, 3.538, 5.823], [12.57, 2.442, 6.922], [6.671, 2.405, 4.389], [4.895, 3.252, 7.075], [1.176, 8.308, 7.496], [0.385, 5.187, 2.999], [0.419, 10.786, 10.177], [10.275, 1.43, 3.837], [9.523, 4.131, 10.899], [11.018, 0.917, 7.879], [4.545, 0.98, 7.646], [7.806, 12.46, 12.426], [3.725, 6.607, 3.992], [4.503, 0.092, 5.525], [10.794, 8.755, 5.584], [1.76, 10.06, 4.36], [5.805, 8.511, 0.506], [10.868, 3.036, 5.422], [11.915, 8.771, 1.007], [4.981, 5.177, 2.622], [3.944, 10.64, 0.09], [8.048, 0.958, 3.349], [9.064, 5.158, 2.794], [8.451, 7.323, 2.245], [0.473, 8.494, 9.739], [0.131, 1.448, 11.183], [11.067, 12.007, 4.179], [7.007, 4.609, 3.802], [1.665, 11.763, 1.632], [7.042, 5.833, 5.807], [7.854, 11.45, 8.261], [4.507, 4.501, 8.976], [10.664, 1.787, 1.544], [8.81, 4.539, 8.655], [0.083, 9.841, 6.09], [2.434, 8.256, 3.002], [10.887, 5.773, 11.827], [1.307, 3.592, 1.604], [1.931, 5.405, 4.78], [11.614, 12.616, 9.948], [6.674, 4.983, 9.709], [6.727, 0.743, 8.314], [9.128, 8.54, 7.267], [3.573, 1.323, 2.481], [5.504, 7.455, 5.197], [12.021, 12.052, 6.294], [7.296, 9.915, 6.631], [0.633, 6.203, 6.587], [5.038, 9.252, 6.568], [11.479, 6.973, 9.93], [7.473, 10.365, 4.37], [4.284, 11.57, 10.727], [4.12, 1.115, 11.146], [9.731, 10.097, 3.986], [1.306, 4.155, 7.546], [3.665, 3.498, 1.62], [2.82, 1.463, 4.708], [9.79, 9.188, 1.86], [6.384, 7.29, 9.71], [4.097, 7.332, 9.487], [2.325, 3.953, 9.632], [11.11, 6.438, 5.767], [9.335, 2.721, 7.209], [7.085, 2.345, 6.654], [0.751, 7.18, 1.794], [6.71, 8.395, 3.427], [8.403, 1.444, 1.132], [3.298, 9.035, 8.114], [3.923, 10.627, 5.074], [8.476, 10.23, 0.158], [9.085, 6.216, 6.979]]}}, "run_times": ["melt and quenches on learned NEPs in LAMMPS, and an anneal on PET-MAD-S 1.6, 6 runs (134 to 136 atoms): 5,579 to 7,730 s each on 4 vCPUs (AMD EPYC).", "r²SCAN+rVV10 relaxation in VASP, 6 runs (134 to 136 atoms): 1,006 to 2,780 s each on 16 vCPUs (AMD EPYC, Intel Xeon).", "r²SCAN response to a field in VASP, 3 runs (135 to 136 atoms): 1,773 to 4,320 s each on 16 vCPUs (AMD EPYC).", "r²SCAN+rVV10 force constants in VASP, 3 runs (135 to 136 atoms): 1,512 to 2,163 s each on 16 vCPUs (AMD EPYC).", "r²SCAN+rVV10 elastic constants in VASP, 6 runs (134 to 136 atoms): 1,696 to 3,259 s each on 16 vCPUs (AMD EPYC, Intel Xeon).", "HSE06 levels in VASP, 4 runs (134 to 136 atoms): 265 to 358 s each on 16 vCPUs (AMD EPYC).", "r²SCAN optical spectrum in VASP, 4 runs (134 to 136 atoms): 1,056 to 2,098 s each on 16 vCPUs (AMD EPYC, Intel Xeon).", "r²SCAN response to a field in VASP (again, by damped steps, as the Born charges had missed their sum rule) (136 atoms): 13,735 s on 16 vCPUs (AMD EPYC).", "r²SCAN response to a field in VASP, with no result: 312 s on 16 vCPUs (AMD EPYC)."]}